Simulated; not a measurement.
{"formula": "K2Os3WO12", "space_group": "Cm", "property": "band gap", "method": {"name": "HSE06, without phonons or spin–orbit coupling", "program": "dft", "known_error": "In our one test on a magnet of a 4d or 5d metal HSE06's gap was about 2 eV wider than the measured one, and in 44 magnetic insulators of 3d metals it missed by 0.7 eV on average."}, "notes": ["Whether the gap is direct is judged in the zone of the magnetic cell, which is twice as large as the crystal's primitive cell and folds its bands.", "HSE06 with spin–orbit coupling isn't set up here for magnets.", "Spin–orbit coupling, which is left out, may change this gap.", "The remaining notes are on the crystal's structure and ground state.", "The ground state's band edges weren't searched for again with spin–orbit coupling, so its gap with that may be too wide. The ground state's two gaps alone don't show whether spin–orbit coupling has inverted the bands.", "The magnetic orders were compared without spin–orbit coupling, which is strong on Os, and can change which is lowest.", "r²SCAN can choose the wrong magnetic order, or give one to a crystal that really has none."], "caution": "Some of these results are doubtful; see the notes after them.", "structure": {"cell": {"a": 12.389, "b": 7.156, "c": 7.3, "beta": 125.31}, "sites": [["K", "2a", 0, 0, 0], ["K", "2a", 0.2509, 0, 0.7564], ["Os", "2a", 0.5928, 0, 0.4112], ["Os", "4b", 0.3473, 0.2503, 0.4282], ["W", "2a", 0.6015, 0, 0.9182], ["O", "2a", 0.274, 0, 0.3629], ["O", "2a", 0.5289, 0, 0.1076], ["O", "2a", 0.6621, 0, 0.7428], ["O", "2a", 0.9154, 0, 0.503], ["O", "4b", 0.2204, 0.3138, 0.1173], ["O", "4b", 0.2217, 0.3093, 0.4948], ["O", "4b", 0.4696, 0.1872, 0.7468], ["O", "4b", 0.4712, 0.1843, 0.3716]], "relaxed_in": "r²SCAN", "starting_structure": "a calculated one from the Alexandria database"}, "values": {"band_gap_eV": 0.68, "gap_type": "indirect", "least_direct_gap_eV": 0.83, "band_gap_with_spin_orbit_eV": null}, "ground_state": {"method": "r²SCAN", "program": "dft", "energy_above_hull_meV_per_atom": 27, "band_gap_eV": 0.24, "band_gap_with_spin_orbit_eV": 0.1, "magnetic_order": "antiferromagnetic"}, "notes_on_the_results": {"notes": ["HSE06 can hold up moments and open a false gap in a compound of a 4d or 5d metal that is really a metal, as many ruthenates and molybdates are.", "The remaining notes are on the crystal's structure and ground state.", "The crystal's relaxation began in space group R-3m with 18 atoms in the primitive cell, and didn't keep that symmetry.", "Against the structure on which the magnetic orders were first compared, the lowest one's relaxation strains the crystal by up to 1.1% and shifts atoms by up to 0.58 Å."]}, "run_times": {"this_property": ["HSE06 single point with band energies, 3 runs (36 atoms, 18 k-points, bands at 11 k-points, spin-polarised): 2.1 to 2.8 min each on 32 vCPUs (Intel Xeon), summing to 7.7 min.", "PBEsol+U single point, 6 runs (36 atoms, 4 k-points, spin-polarised): 19 to 24 s each on 4 vCPUs (Intel Xeon), summing to 2.2 min.", "PBEsol+U search for the lowest filling of the orbitals (36 atoms, 4 k-points, spin-polarised, light settings): 56 s on 4 vCPUs (Intel Xeon).", "Together these used 4.3 vCPU-hours."]}}